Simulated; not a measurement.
{"step": "Ir(EtCp)(chd)* → Ir(EtCp)* + chd*", "covered_by": "NH*, 9 in the cell, or 5.6 a nm²", "abbreviations": {"EtCp": "ethylcyclopentadienyl, C7H9", "chd": "1,3-cyclohexadiene, C6H8"}, "face": "Ir(111)", "about": "Part of a network of reactions for the thermal atomic layer deposition of Ir on itself. The slab was cut from the crystal at rev-vdW-DF2's lattice (a = 3.859 Å), and is 11.1 Å thick, with its lowest 67% of atoms held. In rev-vdW-DF2's tests of this slab with Cl, CO and an adatom, a finer k-mesh than the energies' moved an energy of adsorption by up to 0.02 eV (1.0%), a wider cell (where the site was the same) by 0.05 eV (2.3%), and more held layers by 0.06 eV (2.9%), where the percentages are of those energies' mean size.", "method": "Plane-wave PAW DFT in our DFT code. rev-vdW-DF2 made the structures and vibrations, from starts that learned potentials proposed, and r²SCAN+rVV10, optB88-vdW and RPBE are single points on those structures. optB88-vdW is close kin to rev-vdW-DF2, so their agreement shows little. RPBE has no dispersion, so it binds large fragments too weakly, to the slab and to each other. A star marks what is adsorbed. Energies are electronic, with no zero-point energy unless they say so. PET-MAD ran with D3 dispersion. The slab is Ir150, with its lowest 100 atoms held, in a cell of 1.61 nm² by 32.5 Å, with a dipole correction. Its k-mesh is 2×2 shifted for structures and 3×3 shifted for energies, which are extrapolated from a Gaussian smearing of 0.2 eV. Each energy had a search for lower electronic states. rev-vdW-DF2's also tested for a magnet, and the other methods have spin only where it found one. In a bond or a structure the slab's atoms are marked (s) and the layer's (l), and z is from the slab's highest atom under the layer alone. Atoms count as bonded within 1.22 times the sum of their covalent radii plus 0.1 Å, and hollows of different stacking aren't told apart. Wavenumbers are with the slab held still, so by the reduced mass the stretch of a bond to one of its atoms is too low, by up to about half where that atom is much the lighter. The layer is held still too, so the stretch of a heavy atom's bond to one of its light atoms can be several times too low. The layer's copies are spectators, and whatever the equation names is added to them. Every structure has that same count, which stay whole on the slab but are arranged anew, and its energy is taken against the layer alone, as its own search arranged it, which needn't be the lowest way. What is added can squeeze the spectators into the rest of a small cell, which can cost more than on a wide face at this coverage. Only a metal atom that is added, bare or in a complex, may bond to spectators, and not if one of its ligands is their like. Any other bond to one counts as another species, and so as another step. Whether such a layer would form, or last at a process's temperature, isn't tested here. Each reactant and product is at its lowest found, in a cell of its own with the whole layer. But Ir(EtCp)(chd)* was sought by landing the free molecule, so a lower form may lie behind a barrier. A path may pass through such a form, and the values still count from the given one.", "the_layer_alone_in_rev-vdW-DF2": {"copies_by_their_bonds": {"N to 3 Ir": 9}}, "search": "The learned potential PET-MAD began 64 scans, tried tops in 64 further arrangements of the spectators, and refined the lowest. DFT tried 4 of its lowest paths, and a lower one may exist. Moves between sites, of the spectators too, are taken to be faster than the step.", "known_errors": ["Against 15 barriers of small molecules on Ru, Rh, Ir and NiAl, derived from measurements (three are those of functionals that match molecular beams, one of them RPBE), the mean absolute error was 0.41 eV (46% of the mean size) in rev-vdW-DF2, 0.50 (55%) in r²SCAN+rVV10, 0.35 (39%) in optB88-vdW and 0.16 (18%) in RPBE. On average rev-vdW-DF2 put the 7 from the gas 0.56 eV (77%) too low, the 5 splittings on the surface 0.29 eV (31%) too low and the 3 recombinations 0.28 eV (22%) too high. In rev-vdW-DF2, 29 differences between them of over 0.2 eV (0.87 on average) were 58% off, and 86% had the right sign. So rev-vdW-DF2 missed our pass mark (0.2 eV and 25%, with differences under 50% off and 85% right in sign). RPBE met it. Trends between faces are barely tested. No measured case had a halogen, a precursor or a large ligand, or was on Mo or a silicide.", "In all 26 whole reactions that were checked against tabulated enthalpies (of metal halides, carbonyls and RuO₄), all four methods put the way from the gaseous precursor to the film too far uphill, by a mean 1.6 to 1.9 eV a molecule (47% to 57% of the mean size). Their spread doesn't show this error, and how it's shared among the steps is unknown.", "That check is of clean faces. Among spectators only two values were checked, water's binding among O on Ru and CO's barrier to burning among O on Rh (with 0.44 of a layer, against the measured 0.5), and the mean absolute error was 0.18 eV (20% of the mean size) in rev-vdW-DF2, 0.33 (37%) in r²SCAN+rVV10, 0.18 (21%) in optB88-vdW and 0.27 (30%) in RPBE. These are too few for a pass.", "A lower arrangement may exist. A fragment that is no step's reactant has seldom had such a start.", "Of 161 random states and tops on covered faces, a search twice as long from another seed found one lower by over 0.1 eV for 29 (18%), by 1.12 eV at most, and only a higher one for 25. It found one for 1 of the 2 that had none.", "In 14 random cases with no spin in the narrower cells, VASP's r²SCAN+rVV10 gave the saddles' heights over their two ends within 0.008 eV of this program's on average (1.0% of their mean size), and 0.04 eV at worst."], "outcome": "The top is a saddle that was converged on DFT's forces, with a negative curvature along its mode. DFT relaxations from its two sides gave the structures before and after it. Those could stop at 0.05 eV/Å, so either may be a shelf and no true minimum. It's the highest point of a path of several stages, not all of which DFT followed.", "top_above_the_reactants_eV": {"covered": {"r²SCAN+rVV10": 2.42, "optB88-vdW": 2.03, "RPBE": 2.58}}, "top_above_the_free_molecule_eV": {"covered": {"r²SCAN+rVV10": 1.37, "optB88-vdW": 1.02, "RPBE": 3.08, "signs": "agree"}}, "rates": {"about": "By transition-state theory, at kT/h over the highest in free energy of the top and the two sides, with no tunnelling, diffusion or count of equivalent paths. Where two fragments meet, a constant is per site, and is to be multiplied by both coverages. The adsorbate's atoms vibrate harmonically on a rigid slab, with imaginary modes and those under 50 cm⁻¹ raised to that, which understates the entropy of what is loosely bound. They leave out the layer's own vibrations and the entropy of its arrangements. The products apart have no energy here, so no rise to them is counted.", "°C": [200, 300, 400], "forward": {"rev-vdW-DF2_zero_point_change_to_the_top_eV": -0.06, "rev-vdW-DF2_prefactor_over_the_top_at_300_°C_per_s": "1.5e+13", "log10_rate_constant_per_s": {"rev-vdW-DF2": [-10.7, -6.5, -3.5], "r²SCAN+rVV10": [-12.1, -7.6, -4.4], "optB88-vdW": [-8.0, -4.2, -1.6], "RPBE": [-13.8, -9.1, -5.7], "range": [5.8, 4.9, 4.1], "range_without_RPBE": [4.1, 3.4, 2.8]}}, "from_the_gas": {"about": "Of an ideal gas that is trapped at every collision, and then either leaves or takes this step, on 15 sites a nm². It assumes a free way to where the path begins, which may be a ready hole in the layer, so the real chance may be orders of magnitude lower.", "collisions_per_site_and_s_at_10_Pa": [4200.0, 3800.0, 3500.0], "log10_chance_per_collision_if_the_way_in_is_free": {"rev-vdW-DF2": [-20.4, -17.5, -15.4], "r²SCAN+rVV10": [-19.1, -16.4, -14.5], "optB88-vdW": [-15.4, -13.3, -11.9], "RPBE": [-37.4, -31.5, -27.3], "range": [22.0, 18.2, 15.4], "range_without_RPBE": [5.0, 4.2, 3.5]}}}, "in_rev-vdW-DF2": {"apart": {"Ir(EtCp)(chd)*": "no bond to the slab"}, "along_the_path": {"before": {"eV_against_the_top_on_the_structures_mesh": -0.86, "parting_Ir1–C30_Å": 2.11, "bonded": "Ir to 1 Ir"}, "top": {"eV_against_the_top_on_the_structures_mesh": 0.0, "parting_Ir1–C30_Å": 2.71, "bonded": "Ir to 1 Ir"}, "after": {"eV_against_the_top_on_the_structures_mesh": -2.26, "parting_Ir1–C30_Å": 5.14, "bonded": "Ir to 3 Ir"}}, "at_the_top": {"bonds_to_the_slab_Å": {"Ir1–Ir(s)": [2.39]}, "own_bonds_Å": {"C2–C6": 1.53, "Ir1–C9": 2.2, "Ir1–C10": 2.1, "C9–C10": 1.45, "Ir1–C12": 2.16, "C10–C12": 1.45, "Ir1–C14": 2.28, "C12–C14": 1.43, "Ir1–C16": 2.28, "C9–C16": 1.44, "C14–C16": 1.43, "C18–C20": 1.45, "C20–C22": 1.35, "C24–C27": 1.54, "C18–C30": 1.36, "C27–C30": 1.51}, "bader_charge_e": 0.23, "bader_charges_e": {"Ir1": 0.34, "C2": 0.03, "C6": 0.07, "C9": -0.05, "C10": -0.09, "C12": -0.08, "C14": -0.08, "C16": -0.09, "C18": -0.03, "C20": -0.04, "C22": -0.06, "C24": 0.05, "C27": 0.05, "C30": -0.09}, "work_function_eV": {"the_layer_alone": 3.59, "with_it": 3.19}, "wavenumbers_cm-1": "103i 32 36 42 50 62 69 77 86 91 121 130 157 164 229 241 259 291 318 339 374 443 478 496 522 549 564 613 631 733 737 760 789 802 814 829 840 860 877 881 914 946 952 966 979 992 1003 1027 1044 1049 1051 1060 1112 1135 1154 1176 1215 1220 1254 1292 1297 1308 1345 1347 1353 1363 1381 1391 1405 1407 1426 1435 1449 1453 1511 1601 2860 2873 2892 2897 2934 2943 2954 2957 2995 3017 3044 3059 3076 3099 3133 3145 3157", "to_the_nearest_spectators_Å": ["H11–H(l) 2.01", "H29–H(l) 2.13", "H3–H(l) 2.15"], "structure_Å": "Ir1 0.00 0.00 3.04; C2 -0.24 3.87 3.82; H3 -0.63 4.89 3.70; H4 0.34 3.63 2.91; H5 0.44 3.88 4.69; C6 -1.38 2.86 4.01; H7 -1.98 2.81 3.08; H8 -2.06 3.22 4.81; C9 -0.93 1.48 4.37; C10 -1.73 0.27 4.21; H11 -2.75 0.22 3.84; C12 -0.98 -0.84 4.78; H13 -1.30 -1.87 4.83; C14 0.25 -0.31 5.28; H15 1.06 -0.91 5.70; C16 0.28 1.09 5.02; H17 1.11 1.75 5.24; C18 2.77 -1.70 3.36; H19 2.30 -2.42 2.68; C20 3.53 -2.17 4.49; H21 3.68 -3.25 4.61; C22 4.05 -1.31 5.40; H23 4.61 -1.69 6.26; C24 3.79 0.16 5.30; H25 4.64 0.73 5.72; H26 2.93 0.42 5.96; C27 3.51 0.61 3.86; H28 3.07 1.62 3.85; H29 4.47 0.72 3.31; C30 2.68 -0.37 3.08; H31 2.35 -0.06 2.07; Ir(s) -0.34 -0.49 0.73; H(l) -3.46 1.01 2.14; H(l) 6.14 0.06 2.16; H(l) -2.11 4.85 2.14"}}, "notes": ["Ir(EtCp)(chd)* is bound differently on the clean face (C to 1 Ir), so the two faces' values are of unlike states.", "The clean face's top is no saddle.", "The two faces' tops are bound in unlike ways, so their difference includes a change of path.", "In RPBE the reactant lies above the free molecule at this structure, so barriers and rates from that state mean little there."], "notes_on_the_results": {"doubts": ["The top, with the layer, moves an atom of the slab by about 1.08 Å, so it doesn't simply lie on the face as that was cut."]}, "run_times": ["a search for a fragment's layers with the learned potential PET-MAD (200 atoms): 5,851 s on 16 vCPUs (AMD EPYC).", "anneals by molecular dynamics, and relaxations with a learned potential, and not DFT (168 atoms): 184 s on one shared H100.", "relaxations with a learned potential, and not DFT (168 atoms): 2 s on one shared H100.", "rev-vdW-DF2 relaxation of a slab in our DFT code, 5 runs (168 atoms): 226 to 394 s each on 16 vCPUs (AMD EPYC).", "a run of our DFT code that needed more memory, 3 runs (168 to 199 atoms): 299 to 561 s each on 16 vCPUs (AMD EPYC, Intel Xeon).", "rev-vdW-DF2 single point on a slab in our DFT code, with a search for lower electronic states, 3 runs (168 to 199 atoms): 1,034 to 1,205 s each on 32 vCPUs (AMD EPYC).", "a search for a fragment's poses with the learned potential PET-MAD (181 atoms): 1,815 s on 16 vCPUs (AMD EPYC).", "a search for a step's saddles with the learned potential PET-MAD, 2 runs (181 to 199 atoms): 5,609 to 9,066 s each on 16 vCPUs (AMD EPYC, Intel Xeon).", "a search for a fragment's poses among spectators with the learned potential PET-MAD (199 atoms): 1,048 s on 16 vCPUs (Intel Xeon).", "rev-vdW-DF2 search for a saddle and its ends in our DFT code, with the learned potential PET-MAD choosing the steps (199 atoms): 6,860 s on 16 vCPUs (AMD EPYC).", "r²SCAN+rVV10 single point on a slab in our DFT code, with a search for lower electronic states, 2 runs (168 to 199 atoms): 865 to 1,190 s each on 16 vCPUs (AMD EPYC).", "optB88-vdW single point on a slab in our DFT code, with a search for lower electronic states, 2 runs (168 to 199 atoms): 313 to 468 s each on 16 vCPUs (AMD EPYC, Intel Xeon).", "RPBE single point on a slab in our DFT code, with a search for lower electronic states, 2 runs (168 to 199 atoms): 264 to 285 s each on 16 vCPUs (AMD EPYC).", "rev-vdW-DF2 single point on a slab in our DFT code, with a search for lower electronic states (168 atoms): 105 s on 16 vCPUs (AMD EPYC).", "rev-vdW-DF2 force constants of an adsorbate by finite differences in our DFT code, 6 runs (199 atoms): 2,305 to 3,750 s each on 16 vCPUs (AMD EPYC, Intel Xeon)."]}